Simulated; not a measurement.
{"formula": "CuNi2TeO6", "space_group": "P1", "property": "lattice thermal conductivity", "of": {"temperature_K": 300}, "method": {"name": "the phonons' Boltzmann equation with three-phonon, four-phonon and isotope scattering but none by spins, and wave-like tunnelling between branches, on forces from r²SCAN+U", "program": "The DFT code, phono3py 4.13 and FourPhonon 1.3, with our own scripts for the force constants", "known_error": "In our test of r²SCAN near 300 K on 44 crystals that are bonded in three dimensions, it lay typically 13% above single crystals' measured values and 50% above polycrystals', and one in ten was off by a factor of 2. None of those was a metal or a magnet, or held hydrogen."}, "notes": ["The crystal is taken as perfectly ordered, and any mixing of its elements on one kind of site, as in a solid solution, would usually lower the conductivity, and greatly if their masses differ widely.", "The conductivity is a mean over directions, for the perfect lattice as it is at 0 K, whether or not that survives to this temperature.", "The force constants were fitted to the forces in 296 randomly displaced supercells, with Born charges found by perturbation theory with PBEsol+U, on the crystal as relaxed in that, with a U of 7 eV on Cu and 6.2 eV on Ni.", "The forces are those of the ferrimagnetic state that was calculated, at 0 K. Heat that the spins carry is left out, and so is their scattering of phonons. That scattering would lower the lattice's part, above all where the spins are disordered. In our test at 300 K, MnF₂, MnO and MnTe, and NiO and Fe₂O₃ with a U, came out at 0.7 to 1.4 times their measured conductivities, but Cr₂O₃ at 3.4 times.", "The strongest bonds set the cubic forces' share, which says little of a loosely held atom.", "The carriers' medians are weighted by the heat that each mode carries, and that of the free path needn't be the product of the other two. These medians follow whichever modes still carry the heat, so more scattering can raise them.", "Branches are counted from the lowest at each wavevector.", "The phonons' mesh has 891 wavevectors, and a listed mode's share of the heat is that of all its equivalent wavevectors together. The modes nearest Γ also stand for the longer waves that the mesh misses, so their shares, and those of the lowest frequencies, depend on the mesh.", "Tunnelling between branches is in the conductivity, and is left out of the shares of the heat and of the medians.", "An element's sites are numbered in the order in which the structure lists them.", "The heat capacity and the diffusivity too are the vibrations' alone.", "Wavevectors q are in the reciprocal axes of the conventional cell.", "The values leave out spin–orbit coupling.", "The remaining notes are on the crystal's structure and ground state.", "r²SCAN binds monovalent Cu in oxides too weakly against divalent Cu and the metal, by about 0.1 eV for each Cu atom in our test against measurement. So it makes Cu₂O unstable against CuO and Cu, though the real one is stable.", "r²SCAN+U can choose the wrong magnetic order, or give one to a crystal that really has none."], "caution": "The crystal's structure or ground state is in some doubt; see the notes after the results.", "values": {"conductivity_W_per_m_K": 8.4, "conductivity_by_axis_W_per_m_K": {"a": 9.2, "b": 8.3, "c": 8.8}, "principal_conductivities_W_per_m_K": [6.8, 8.8, 9.5], "isotopically_pure_conductivity_W_per_m_K": 8.4, "conductivity_in_100_nm_grains_W_per_m_K": 5.0, "conductivity_by_axis_within_one_100_nm_grain_W_per_m_K": {"a": 5.6, "b": 5.0, "c": 5.1}, "frequency_below_which_heat_is_carried_in_100_nm_grains_cm-1": {"50%": 88, "90%": 182}, "percent_of_heat_by_the_lowest_three_branches_in_100_nm_grains": 84, "lattice_thermal_diffusivity_mm2_per_s": 2.8, "isochoric_heat_capacity_MJ_per_m3_K": 3.0, "heat_carriers": {"median_free_path_nm": 51, "median_speed_km_per_s": 3.4, "median_lifetime_ps": 13, "percent_of_heat_capacity_that_carries_half_the_heat": 0.6}, "frequency_below_which_heat_is_carried_cm-1": {"50%": 67, "90%": 137}, "percent_of_heat_by_frequency_cm-1": {"0 to 40": 17, "40 to 60": 28, "60 to 80": 13, "80 to 100": 17, "100 to 120": 11, "120 to 140": 4, "140 to 160": 2, "160 to 180": 2, "180 to 200": 1, "over 200": 5}, "percent_of_heat_by_branch": {"1": 23, "2": 38, "3": 30, "4": 1, "5": 1, "6": 1, "7 to 30": 6}, "modes_that_carry_the_most_heat": [{"branch": 3, "at": "q = (0, 0, 1/9)", "equivalent_wavevectors": 2, "frequency_cm-1": 51, "speed_km_per_s": 6.4, "lifetime_ps": 49, "percent_of_heat": 4.0}, {"branch": 3, "at": "q = (1/11, 1/9, 0)", "equivalent_wavevectors": 2, "frequency_cm-1": 57, "speed_km_per_s": 6.8, "lifetime_ps": 38, "percent_of_heat": 3.5}, {"branch": 2, "at": "q = (1/11, 1/9, 1/9)", "equivalent_wavevectors": 2, "frequency_cm-1": 35, "speed_km_per_s": 3.7, "lifetime_ps": 100, "percent_of_heat": 2.7}, {"branch": 1, "at": "q = (1/11, 0, −1/9)", "equivalent_wavevectors": 2, "frequency_cm-1": 32, "speed_km_per_s": 3.5, "lifetime_ps": 110, "percent_of_heat": 2.5}, {"branch": 3, "at": "q = (1/11, 0, 0)", "equivalent_wavevectors": 2, "frequency_cm-1": 46, "speed_km_per_s": 6.4, "lifetime_ps": 34, "percent_of_heat": 2.5}, {"branch": 3, "at": "q = (0, 1/9, 1/9)", "equivalent_wavevectors": 2, "frequency_cm-1": 59, "speed_km_per_s": 6.6, "lifetime_ps": 27, "percent_of_heat": 2.4}, {"branch": 2, "at": "q = (0, 1/9, 0)", "equivalent_wavevectors": 2, "frequency_cm-1": 34, "speed_km_per_s": 3.6, "lifetime_ps": 68, "percent_of_heat": 1.6}, {"branch": 1, "at": "q = (1/11, 1/9, 1/9)", "equivalent_wavevectors": 2, "frequency_cm-1": 31, "speed_km_per_s": 3.4, "lifetime_ps": 72, "percent_of_heat": 1.6}], "heat_capacity_weighted_anharmonic_linewidth_percent_of_frequency": 1.7, "cubic_forces_at_classical_thermal_displacements_percent_of_harmonic": 15, "four_phonon_percent_of_heat_carrying_phonons_scattering": 6, "tunnelling_percent_of_conductivity": 3}, "structure": {"cell": {"a": 5.018, "b": 5.156, "c": 5.375, "alpha": 63.18, "beta": 89.52, "gamma": 61.64}, "sites": [["Cu", "1a", 0, 0, 0], ["Ni", "1a", 0.2069, 0.5831, 0.6081], ["Ni", "1a", 0.7246, 0.5607, 0.1343], ["Te", "1a", 0.5148, 0.9733, 0.5324], ["O", "1a", 0.1352, 0.08, 0.3154], ["O", "1a", 0.3012, 0.0914, 0.8074], ["O", "1a", 0.4399, 0.4219, 0.3402], ["O", "1a", 0.5932, 0.5196, 0.794], ["O", "1a", 0.7918, 0.803, 0.3159], ["O", "1a", 0.9039, 0.7929, 0.811]], "relaxed_in": "r²SCAN+U (U = 2.4 eV on Ni)", "starting_structure": "a calculated one from the Alexandria database"}, "ground_state": {"method": "r²SCAN+U", "program": "dft", "energy_above_hull_meV_per_atom": 31, "magnetic_order": "ferrimagnetic", "kind_of_order_is_decided_in_this_method": false}, "notes_on_the_results": {"notes": ["The direction of the lowest principal value lies 18° from the normal to a and c.", "The conductivity would be 7% higher without four-phonon scattering, and unchanged in the relaxation-time approximation.", "Our own correction for the longest sound waves, which phono3py's mesh samples poorly, gives 16% of the conductivity.", "The grains' walls are taken to scatter every phonon. The conductivity in grains includes 0.23 W/(m K) of tunnelling, which was calculated again with the walls' scattering added to the modes' widths. The values by axis within one grain include tunnelling.", "By the fitted force constants, the lowest optical mode at Γ is 144 cm⁻¹, with 52% of its kinetic energy on Cu and 34% on Ni (23% on Ni2 and 10% on Ni1); and the lowest mode of the waves that double the cell, at q = (0, 0, 1/2), is 88 cm⁻¹, with 44% of its kinetic energy on Te, 31% on Ni (22% on Ni1) and 23% on O. A mode can be low because its atoms are heavy, so these shares needn't show which atom is held most loosely.", "A separate calculation of its harmonic spectrum, by frozen waves, found no imaginary mode at its own wavevectors.", "The remaining notes are on the crystal's structure and ground state.", "The magnetic order is undecided, since the lowest states are too close to rank with confidence.", "The gap depends on the order: in r²SCAN+U and on the same k-points, another state, with opposed spins and no net moment, has a gap that is 0.12 eV wider.", "The crystal has moments on Cu, which has no U, and in our tests on such compounds the gap in r²SCAN+U was typically a third of HSE06's."]}, "run_times": {"this_property": ["Drawing of randomly displaced supercells: 3 s on 4 vCPUs (AMD EPYC).", "r²SCAN+U single point, 300 runs (spin-polarised): from 8 s (30 atoms, 18 k-points) to 1.7 min (50 atoms, 24 k-points) on 16 vCPUs, summing to 2.9 h.", "PBEsol+U single point, 4 runs (10 atoms, spin-polarised): from 9 s (48 k-points, light settings) to 22 s (80 k-points) on 4 vCPUs, summing to 58 s.", "PBEsol+U single point (10 atoms, 392 k-points, spin-polarised): 20 s on 16 vCPUs (AMD EPYC).", "PBEsol+U search for the lowest filling of the orbitals, 2 runs (10 atoms, 3×3×3 k-mesh, spin-polarised, light settings): 11 to 16 s each on 4 vCPUs (Intel Xeon).", "PBEsol+U relaxation (10 atoms, 80 k-points, spin-polarised, 6 steps): 15 s on 16 vCPUs (AMD EPYC).", "PBEsol+U single point with band energies, 3 runs (10 atoms, 392 k-points, spin-polarised): from 17 s (bands at 15 k-points) to 30 s (bands at 263 k-points) on 16 vCPUs (AMD EPYC), summing to 70 s.", "PBEsol+U DFPT permittivity and Born charges with their ground state (10 atoms, 6×6×6 k-mesh, further k-points of its own for the field's response, spin-polarised): 2.7 min on 16 vCPUs (Intel Xeon).", "phono3py and FourPhonon, phonon Boltzmann transport with three-phonon scattering and randomly sampled four-phonon processes, after a fit of force constants to given forces (10 atoms, 891 three-phonon q-points): 18 min on 16 vCPUs (AMD EPYC).", "Together these used 53 vCPU-hours."]}}